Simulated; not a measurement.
{"formula": "MnNiRh4Ga2", "space_group": "P4/mmm", "property": "optical response and colour of a metal", "method": {"name": "r²SCAN", "program": "dft", "known_error": "In our tests on 21 metals, its reflectance near 633 nm missed the measured one by 4 percentage points in the median, but by 19 to 28 in copper, TiN and AuAl₂, and in an earlier test by 38 in VN."}, "notes": ["The spectrum is that of independent particles, without local fields or spin–orbit coupling. The free electrons' damping isn't calculated, but taken as 0.1 eV. The transitions between bands are smeared by 0.1 eV, and their lifetimes, which would smooth peaks and dips, are left out.", "A reflectance is a flat surface's at normal incidence, and the colour is that of its mirror reflection in daylight. They and ε are means over polarisations. The film is free-standing and has that mean ε, and the sunlight is AM1.5G. The sphere is far smaller than the wavelength, and a value for a range is a mean over photon energy.", "These are the figures of the magnetic order that is given, and can change much with that order. The plasma energy and colour can be far off if the moments are false.", "The lowest plasmon is taken as the first energy at which ε₁ rises through zero with an ε₂ under 2, or under 5 if that zero is sharp. The strongest peak of energy loss can lie far higher. Over 8 eV ε₁ often grazes zero, so the plasmon can be many eV wide, and another zero could have counted. Its energy hasn't been tested against measurement.", "The remaining notes are on the crystal's structure and ground state.", "r²SCAN can give a metal moments that are too large, or that the real one lacks, and can choose the wrong order."], "structure": {"cell": {"a": 4.226, "c": 5.973}, "sites": [["Mn", "1a", 0, 0, 0], ["Ni", "1d", 0.5, 0.5, 0.5], ["Rh", "4i", 0, 0.5, 0.2563], ["Ga", "1b", 0, 0, 0.5], ["Ga", "1c", 0.5, 0.5, 0]], "relaxed_in": "r²SCAN", "starting_structure": "a calculated one from the Open Quantum Materials Database"}, "values": {"unscreened_plasma_energy_of_free_electrons_eV": 3.97, "least_unscreened_plasma_energy_over_polarisations_eV": 3.86, "polarisation_of_plasmon_and_onset": "none, as they are those of the mean ε", "lowest_plasmon_eV": 16.73, "interband_onset_eV": null, "reflectance_percent": {"450 nm": 55, "550 nm": 55, "633 nm": 56, "650 nm": 56}, "permittivity_at_633_nm": {"ε1": 2.0, "ε2": 25}, "interband_ε2": {"0.5 eV": 14, "0.75 eV": 21, "1 eV": 30, "1.25 eV": 37, "1.5 eV": 32, "2 eV": 24, "3 eV": 15, "5 eV": 6.2}, "colour_CIELAB": {"L*": 79, "a*": -1, "b*": 0, "C*": 1}, "sunlight_absorbed_by_an_opaque_piece_percent": 43, "daylight_through_a_10_nm_film_percent": 19, "width_of_hyperbolic_range_eV": 0.0, "absorption_of_a_small_sphere_in_water_um2_per_um3": {"400 to 700 nm": 13, "700 to 1350 nm": 3.8}, "mean_interband_ε2_from_800_to_2500_nm": 28}, "ground_state": {"method": "r²SCAN", "program": "dft", "energy_above_hull_meV_per_atom": 0, "magnetic_order": "ferromagnetic"}, "notes_on_the_results": {"notes": ["The free electrons' plasma energy is 3.97 eV (4.0 across c and 3.9 along c). The mean ε₁ first rises through zero at 0.62 eV, but with an ε₂ of 22 that is too damped to count as a plasmon. The lowest zero that is sharp, or has little loss, is the plasmon at 16.73 eV.", "Up to 8 eV, the mean ε₂ of the transitions between bands has a local peak of 38 at 1.2 eV. It is already over 1 at 0.3 eV, the lowest energy that is looked at, so no onset is given. A clear window, in which it stays under 1 just above the plasmon, is looked for only where the plasmon lies under 5 eV.", "At 633 nm, depending on the polarisation, it reflects 57% across c and 54% along c, a contrast of 3 points.", "The absorption of a small sphere of it in water has no strong, clear peak between 0.5 and 5 eV, but rises to 80 μm² per μm³ by 5 eV. The sphere's plasmon needs ε₁ near −3.5 and a small ε₂.", "From 3.44 eV to 3.56 eV, ε₁ is negative for one polarisation and positive for another, and that is the widest of several such stretches. But to count as hyperbolic it has to be larger in size than ε₂ in both, and no such range is 0.05 eV wide. Within that stretch it comes nearest at 3.48 eV, where ε is 0.16 + 13i across c and −1.8 + 13i along c."]}, "run_times": {"this_property": ["r²SCAN single point with independent-particle optics (8 atoms, 810 k-points, 405-point k-mesh for the optics, 134 bands, k·p interpolation between the k-points, spin-polarised): 2.8 min on 4 vCPUs (AMD EPYC)."]}}